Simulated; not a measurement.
{"formula": "Ba6PdP", "space_group": "C2/m", "property": "one free layer's structure and bands, and the energy to peel it off the crystal", "method": {"name": "r²SCAN+rVV10", "program": "dft", "known_error": "In our tests its exfoliation energies lay within the wide scatter of measurements for three crystals and 35% under the one measurement for a fourth, and of gapless layers only graphene has been compared, whose work function it put 0.3 eV too low."}, "notes": ["The layer's values leave out spin–orbit coupling.", "The layer was relaxed with about 14 Å of vacuum between its images, keeping its symmetry, and wasn't tested for distortions or unstable vibrations. Its cell is converged to about 0.3% by its stress, with any steps made between relaxations in fixed cells.", "The space group and the ground state are the bulk crystal's, as are the sizes of the errors in the later notes, though their warnings about the method hold for the layer too."], "caution": "Some of these results are doubtful; see the notes after them.", "structure": {"free_layer": {"layer_group_in_its_standard_setting": "cmmm", "cell": {"a": 7.872, "b": 7.872, "gamma": 106.09}, "columns": ["element", "x", "y", "height_Å"], "atoms": [["Ba", 0.2514, 0.2514, -2.08], ["Ba", 0.7486, 0.7486, -2.08], ["Ba", 0.2505, 0.7495, 0.0], ["Ba", 0.7495, 0.2505, 0.0], ["Ba", 0.2514, 0.2514, 2.08], ["Ba", 0.7486, 0.7486, 2.08], ["Pd", 0.0, 0.0, 0.0], ["P", 0.5, 0.5, 0.0]], "relaxed_in": "r²SCAN+rVV10"}, "bulk_crystal": {"cell": {"a": 7.96, "b": 13.909, "c": 7.943, "beta": 108.48}, "sites": [["Ba", "4i", 0.2532, 0, 0.7455], ["Ba", "8j", 0.25, 0.3466, 0.7494], ["Pd", "2a", 0, 0, 0], ["P", "2d", 0, 0.5, 0.5]], "relaxed_in": "r²SCAN+rVV10", "starting_structure": "a calculated one from the Alexandria database"}}, "values": {"exfoliation_energy_meV_per_Å2": 39.0, "exfoliation_energy_meV_per_atom": 292, "layer_band_gap_eV": 0.0, "layer_states_at_fermi_level_per_eV_per_atom": 1.63, "layer_work_function_eV": 2.44, "layer_magnetic_order": "none", "layer_thickness_between_outermost_nuclei_Å": 4.16, "layer_strain_when_freed_percent": {"least": -2.5, "greatest": 1.8}, "layer_spacing_in_the_crystal_Å": 6.95, "shortest_contact_between_layers_Å": 4.79}, "ground_state": {"method": "r²SCAN+rVV10", "program": "dft", "energy_above_hull_meV_per_atom": 75, "magnetic_order": "none", "kind_of_order_is_decided_in_this_method": false}, "notes_on_the_results": {"notes": ["Those differ slightly, which adds to the error of any difference between the runs, and can by itself fail a check.", "The shortest contact between the crystal's layers is Ba–Ba, which may be partly a chemical bond, unlike those in the van der Waals crystals of our tests.", "The remaining notes are on the crystal's structure and ground state.", "A rougher run with a net moment of 1 μB held in the primitive cell lay 7.3 meV per atom lower, so a state with moments probably lies lower."]}, "run_times": {"this_property": ["r²SCAN+rVV10 single point, 3 runs (8 atoms, 490 k-points): 35 to 39 s each on 16 vCPUs (AMD EPYC), summing to 1.9 min.", "r²SCAN+rVV10 single point, 3 runs (8 atoms, 49 k-points, cell with vacuum): from 27 s to 14 min (spin-polarised) on 16 vCPUs (AMD EPYC), summing to 24 min.", "r²SCAN+rVV10 single point (8 atoms, 49 k-points, cell with vacuum): 59 s on 4 vCPUs (AMD EPYC).", "r²SCAN+rVV10 relaxation in a fixed cell, 5 runs (8 atoms, 49 k-points, cell with vacuum): from 50 s (3 steps) to 69 s (4 steps) on 16 vCPUs (AMD EPYC), summing to 4.8 min.", "r²SCAN+rVV10 single point with band energies (8 atoms, 49 k-points, bands at 68 k-points, cell with vacuum): 39 s on 16 vCPUs (AMD EPYC).", "Together these used 8.5 vCPU-hours."]}}